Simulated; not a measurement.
{"formula": "LaNi3", "space_group": "R-3m", "property": "electric field gradients and quadrupole couplings", "method": {"name": "r²SCAN", "program": "our DFT code", "known_error": "In our tests on 74 crystals, none a known magnet or with a U, 83 quadrupole couplings lay typically 10% from the measured ones, but small ones can be far off, and in four salts with nearly degenerate d orbitals Fe's Mössbauer splittings were mostly 1.6 to 3 times too large."}, "notes": ["The gradients are for atoms at rest. Vzz is the tensor's principal value of largest size. A coupling is the size of eQVzz/h, for the isotope's tabulated quadrupole moment Q (Stone, IAEA, INDC(NDS)-0833, 2021). A site's number counts its element's sites in the structure's order.", "The gradients are those of the magnetic state, whose order, uneven filling of the orbitals or slight distortion can give a site a gradient or an asymmetry that the structure's symmetry forbids. Where it makes a site's atoms differ, the largest is given. An NQR line leaves out the hyperfine field of that order, which would split it."], "caution": "Some of these results are doubtful; see the notes after them.", "values": {"sites": {"La1": {"Vzz_1e21_V_per_m2": 14.6, "asymmetry": 0.0, "Vzz_axis": "along c", "isotope": "139La", "quadrupole_coupling_size_MHz": 72.8, "highest_NQR_line_MHz": 15.6}, "La2": {"Vzz_1e21_V_per_m2": -1.19, "asymmetry": 0.0, "Vzz_axis": "along c", "isotope": "139La", "quadrupole_coupling_size_MHz": 5.91, "highest_NQR_line_MHz": 1.27}, "Ni1": {"Vzz_1e21_V_per_m2": -4.59, "asymmetry": 0.0, "isotope": "61Ni", "quadrupole_coupling_size_MHz": 18.0, "highest_NQR_line_MHz": 8.99}, "Ni2": {"Vzz_1e21_V_per_m2": -1.24, "asymmetry": 0.0, "isotope": "61Ni", "quadrupole_coupling_size_MHz": 4.85, "highest_NQR_line_MHz": 2.43}, "Ni3": {"Vzz_1e21_V_per_m2": -3.97, "asymmetry": 0.86, "isotope": "61Ni", "quadrupole_coupling_size_MHz": 15.6, "highest_NQR_line_MHz": 8.69}}}, "structure": {"cell": {"a": 5.013, "c": 24.851}, "sites": [["La", "3a", 0, 0, 0], ["La", "6c", 0, 0, 0.1378], ["Ni", "3b", 0, 0, 0.5], ["Ni", "6c", 0, 0, 0.3324], ["Ni", "18h", 0.1674, 0.8326, 0.2533]], "relaxed_in": "r²SCAN", "starting_structure": "a measured one from the Crystallography Open Database"}, "ground_state": {"method": "r²SCAN", "program": "our DFT code", "energy_above_hull_meV_per_atom": 7, "magnetic_order": "ferromagnetic", "kind_of_order_is_decided_in_this_method": false}, "notes_on_the_results": {"notes": ["The gradient at Ni1, Ni2 and Ni3 is less sure than the known error says. In our repeats of gradients over 0.3 × 10²¹ V/m² that passed our other checks, our DFT code's and VASP's sizes differed by over a quarter at 17 of 48 sites of Ni and 12 of 44 of Ir, against 4% of all others.", "At Ni1, Ni2 and Ni3, a coarser mesh of k-points may change the gradient by up to a quarter, or by 0.04 × 10²¹ V/m² where it is small.", "Where the asymmetry is near 1, Vzz's sign and axis say little.", "The remaining notes are on the crystal's structure and ground state.", "The magnetic order is undecided, since the lowest states are too close to rank with confidence. DFT often gives a metal weak moments that the real one lacks, so this one's may not be real."]}, "run_times": {"this_property": ["Our DFT code, r²SCAN single point with electric field gradients, 2 runs (12 atoms, spin-polarised): 37 s (500 k-points) and 70 s (1,323 k-points) on 16 vCPUs (AMD EPYC)."]}}